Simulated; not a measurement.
{"formula": "RuCuAl2", "space_group": "P4/mmm", "property": "electric field gradients and quadrupole couplings", "method": {"name": "r²SCAN", "program": "dft", "known_error": "In our tests on 74 crystals, 83 quadrupole couplings of various elements lay typically 10% from the measured ones, and within 25% four times in five, though small ones can be far off."}, "notes": ["The gradients are for atoms at rest. Vzz is the tensor's principal value of largest size. A coupling is the size of eQVzz/h, for the isotope's tabulated quadrupole moment Q (Stone, IAEA, INDC(NDS)-0833, 2021)."], "caution": "Some of these results are doubtful; see the notes after them.", "values": {"sites": {"Ru": {"Vzz_1e21_V_per_m2": 3.73, "asymmetry": 0.0, "isotope": "101Ru", "quadrupole_coupling_size_MHz": 41.5, "highest_NQR_line_MHz": 12.4}, "Cu": {"Vzz_1e21_V_per_m2": -4.87, "asymmetry": 0.0, "Vzz_axis": "along c (towards a neighbouring Ru)", "isotope": "63Cu", "quadrupole_coupling_size_MHz": 25.9, "highest_NQR_line_MHz": 13.0}, "Al": {"Vzz_1e21_V_per_m2": 0.08, "asymmetry": 0.0, "isotope": "27Al", "quadrupole_coupling_size_MHz": 0.278, "highest_NQR_line_MHz": 0.083}}}, "structure": {"cell": {"a": 3.042, "c": 5.673}, "sites": [["Ru", "1a", 0, 0, 0], ["Cu", "1b", 0, 0, 0.5], ["Al", "2h", 0.5, 0.5, 0.2423]], "relaxed_in": "r²SCAN", "starting_structure": "a calculated one from the Alexandria database"}, "ground_state": {"method": "r²SCAN", "program": "dft", "energy_above_hull_meV_per_atom": 21, "magnetic_order": "none"}, "notes_on_the_results": {"notes": ["By Löwdin's projections, Cu's d orbitals hold 9.70 electrons, and dxy + dx²−y² − (dxz + dyz)/2 − dz² is 0.00, with z along the axis of Vzz. These counts move charge from anions to cations, so they compare only between sites with like neighbours, and to about 0.03 electron. A positive imbalance makes Vzz more positive, but uneven p orbitals, which aren't counted, often outweigh it.", "At Ru and Al, a coarser mesh of k-points may change the gradient by up to a quarter, or by 0.04 × 10²¹ V/m² where it is small."]}, "run_times": {"this_property": ["r²SCAN single point with electric field gradients (4 atoms, 18,772 k-points): 11 s on 16 vCPUs (AMD EPYC).", "r²SCAN single point with electric field gradients (4 atoms, 7,220 k-points): 16 s on 4 vCPUs (AMD EPYC).", "r²SCAN single point (4 atoms, 3,872 k-points): 13 s on 4 vCPUs (AMD EPYC).", "Together these used 4.9 vCPU-minutes."]}}